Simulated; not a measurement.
{"formula": "Hf5Zr5Sb6", "space_group": "Amm2", "property": "orbital make-up of the electronic states", "method": {"name": "r²SCAN, with Löwdin's projections of the states", "program": "our DFT code", "known_error": "In our tests on 61 crystals, our DFT code and VASP agreed within 0.05 eV on a centre and 1 point on a share nine times in ten, but another choice of orbitals often changes a share by 10 to 60% of itself, and typically moves a centre by 0.1 eV, or by 0.3 for an early metal's d and 0.7 for a metal's p."}, "notes": ["Our DFT code projects the states on free atoms' orbitals, made orthogonal by Löwdin's method, and our own script averages over energy, so counts and shares are approximate.", "A shell's centre is the mean energy of the middle 80% of its filled states, over all its element's atoms, and its marks are the means around their 10% and 90% points. Its count includes its share of the bonds, so a formally empty shell has one too.", "Energies are from the Fermi level, and states are counted down to −17 eV. A shell may have gaps between its marks, so its centre is a mean and needn't be a level. Weight in a distant band can pull a mark far out, and the centre too.", "Densities of states are of both spins, and are converged to about 5%, except beside narrow peaks and in dips. Those at the Fermi level are averaged over about 0.1 eV, so beside a steep edge they take in its tail.", "The rest of the states lies in shells that aren't named, such as most elements' outer s, or in no orbital, as between the atoms. Most metals' empty p shells aren't projected on, so their neighbours' counts and shares take in part of that weight.", "These states are calculated without spin–orbit coupling, which would split Hf 5d and Sb 5p."], "caution": "The crystal's structure or ground state is in some doubt; see the notes after the results.", "structure": {"cell": {"a": 5.722, "b": 14.609, "c": 8.471}, "sites": [["Hf", "2a", 0, 0, 0], ["Hf", "8f", 0.25, 0.1669, 0.2447], ["Zr", "2b", 0.5, 0, 0.4866], ["Zr", "4d", 0, 0.1267, 0.6182], ["Zr", "4e", 0.5, 0.1272, 0.8727], ["Sb", "2a", 0, 0, 0.3559], ["Sb", "2b", 0.5, 0, 0.1323], ["Sb", "4d", 0, 0.1934, 0.939], ["Sb", "4e", 0.5, 0.1935, 0.5512]], "relaxed_in": "r²SCAN", "starting_structure": "a calculated one from the Alexandria database"}, "values": {"filled_shells": {"Hf 5d": {"electrons_per_atom": 3.3, "centre_eV": -2.39, "lower_mark_eV": -6.9, "upper_mark_eV": -0.5}, "Zr 4d": {"electrons_per_atom": 3.2, "centre_eV": -2.06, "lower_mark_eV": -5.9, "upper_mark_eV": -0.3}, "Sb 5s": {"electrons_per_atom": 1.4, "centre_eV": -10.75, "lower_mark_eV": -11.8, "upper_mark_eV": -8.2}, "Sb 5p": {"electrons_per_atom": 3.5, "centre_eV": -4.17, "lower_mark_eV": -6.0, "upper_mark_eV": -2.5}}, "states_at_the_fermi_level_per_eV_per_atom": 0.7, "mean_states_per_eV_per_atom_in_ranges_from_the_fermi_level": {"−1.5 to 0 eV": 0.66, "−0.3 to 0 eV": 0.69, "0 to 0.3 eV": 0.78, "0 to 1.5 eV": 0.66}, "shares_at_the_fermi_level_percent": {"Zr 4d": 51, "Hf 5d": 35, "Sb 5p": 5, "Sb 5s": 1, "the rest": 8}, "states_at_the_fermi_level_per_eV_per_atom_of_its_element": {"Hf 5d": 0.79, "Zr 4d": 1.16, "Sb 5s": 0.011, "Sb 5p": 0.092}}, "ground_state": {"method": "r²SCAN", "program": "our DFT code", "energy_above_hull_meV_per_atom": 49, "magnetic_order": "ferromagnetic", "kind_of_order_is_decided_in_this_method": false}, "notes_on_the_results": {"notes": ["Within 1.5 eV of the Fermi level the density of states, per eV and atom and averaged over about 0.1 eV, is highest (1.00) at the lower end of that range. Within 1.5 eV of the Fermi level it is lowest (0.45) at −0.45 eV.", "The remaining notes are on the crystal's structure and ground state.", "The magnetic order is undecided, since the lowest states are too close to rank with confidence. DFT often gives a metal weak moments that the real one lacks, so this one's may not be real."]}, "run_times": {"this_property": ["Our DFT code, r²SCAN single point with density of states (16 atoms, 150 k-points, 972-point k-mesh for the density of states, spin-polarised): 6.0 min on 16 vCPUs (Intel Xeon)."]}}